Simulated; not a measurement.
{"formula": "Cs2ReI4Cl2", "space_group": "C2/m", "property": "Bader charges", "method": {"name": "r²SCAN+rVV10, with Bader's analysis of the density", "program": "our DFT code", "known_error": "In our tests on over 100 crystals, our DFT code's and VASP's mean charges of an element differed by 0.01 e in the median, and by about 0.3 e at most, in perchlorates, where our DFT code's match a calculation with all the electrons."}, "notes": ["A Bader charge is not an oxidation state: in a salt it's usually smaller, and in an alloy it also counts how the atoms share the space.", "Our own script averages the atoms' charges, and gives any maximum of the density on a bond between two like atoms of a non-metal or metalloid to those atoms.", "The values leave out spin–orbit coupling.", "The remaining notes are on the crystal's structure and ground state.", "Without a U, the gap in r²SCAN+rVV10 of a compound with moments on an open d shell can be several times too narrow.", "With spin–orbit coupling a gap in r²SCAN+rVV10 is usually too narrow, so it needn't be nearer the real one than the gap without.", "The magnetic orders were compared without spin–orbit coupling, which is strong on Re, and can change which is lowest.", "r²SCAN+rVV10 can choose the wrong magnetic order, or give one to a crystal that really has none."], "values": {"mean_charges_e": {"Cs": 0.83, "Re": 1.31, "I": -0.44, "Cl": -0.61}, "mean_basin_volumes_Å3": {"Cs": 37.8, "Re": 16.0, "I": 46.0, "Cl": 32.4}}, "structure": {"cell": {"a": 10.78, "b": 11.277, "c": 7.792, "beta": 133.85}, "sites": [["Cs", "4h", 0, 0.2287, 0.5], ["Re", "2a", 0, 0, 0], ["I", "4g", 0, 0.2432, 0], ["I", "4i", 0.2686, 0, 0.4857], ["Cl", "4i", 0.1983, 0, 0.9596]], "relaxed_in": "r²SCAN+rVV10", "starting_structure": "a calculated one from the Alexandria database"}, "ground_state": {"method": "r²SCAN+rVV10", "program": "our DFT code", "energy_above_hull_meV_per_atom": 22, "magnetic_order": "antiferromagnetic"}, "run_times": {"this_property": ["Our DFT code, r²SCAN+rVV10 single point with Bader charges (18 atoms, 64 k-points, spin-polarised): 88 s on 16 vCPUs (Intel Xeon)."]}}